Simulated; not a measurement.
{"series": "recombinative desorption, as the site changes (reaction: H* + H* → H₂(g); crystal: Si; face: (001)-2×1; cover of the other sites: none; a guest atom: with one As atom in the nearest like top site that isn't bonded to the site)", "what_changes": "the site", "about": "These values are gathered from the members' own records, and the series may have further members that aren't given here. A pair of members is compared in the methods that have both. The methods disagree on it if two put it in opposite orders, each by more than any stated margin, and it's otherwise too close to tell if one is within that margin. Signs are counted likewise. A percentage is null where the mean size is within the margin. Agreement between methods doesn't show that they're right.", "quantities": [{"quantity": "the barrier from the lowest earlier minimum on the surface to the saddle, in eV", "methods_and_checks": ["Plane-wave PAW DFT on slabs in the DFT code, with no zero-point terms. A learned potential proposed the structures, r²SCAN+rVV10 converged them, and any other method is a single point on those. This sort of step missed our check against measurements. Against 6 measured barriers to the desorption of H₂ from Si, Ge and diamond, and of HCl and HBr from Ge, with zero-point terms added and the lowest of our mechanisms for each, r²SCAN+rVV10 was off by 0.33 eV on average (15% of their mean size), and too high in 4. On the same structures the error was 0.34 eV (15%) in HSE06-D3(BJ), 0.43 eV (19%) in rev-vdW-DF2, 0.49 eV (21%) in RPBE. Of 8 differences over 0.3 eV between those cases, r²SCAN+rVV10 had the right sign in 8, and was off by 0.63 eV (39%) on average. Most of the references rest on desorption peaks with an assumed prefactor, and are uncertain by about 15%. The largest misses, on diamond, are each for one mechanism. RPBE has no dispersion term, so can put a state that dispersion binds, as it does a large adsorbed molecule, far too high. The methods' agreement is therefore also counted without it."], "members": [{"member": "at neighbouring atoms of two dimers in one row (Si–H and Si–H)", "note": "Its own record lists a doubt. In one of its states a bare dimer is flat, and the methods disagree on what that costs. The program warned of one of its states in rev-vdW-DF2.", "r²SCAN+rVV10": 2.28, "HSE06-D3(BJ)": 2.25, "rev-vdW-DF2": 2.04, "RPBE": 2.08}, {"member": "at the two atoms of one dimer (Si–H and Si–H)", "r²SCAN+rVV10": 2.58, "HSE06-D3(BJ)": 2.54, "rev-vdW-DF2": 2.41, "RPBE": 2.43}], "agreement": {"margin": 0.03, "all methods but RPBE": {"on_each_member's_sign": {"agree": 2, "disagree": 0}, "on_each_pair's_order": {"agree": 1, "disagree": 0}}, "all methods": {"on_each_member's_sign": {"agree": 2, "disagree": 0}, "on_each_pair's_order": {"agree": 1, "disagree": 0}}, "HSE06-D3(BJ) against r²SCAN+rVV10": {"on_each_member's_sign": {"agree": 2, "disagree": 0}, "on_each_pair's_order": {"agree": 1, "disagree": 0}, "mean_difference": -0.035, "mean_absolute_difference_as_percent_of_the_mean_size": 1.4, "mean_absolute_difference_in_changes_between_members_as_percent_of_their_mean_size": 3.3}, "rev-vdW-DF2 against r²SCAN+rVV10": {"on_each_member's_sign": {"agree": 2, "disagree": 0}, "on_each_pair's_order": {"agree": 1, "disagree": 0}, "mean_difference": -0.205, "mean_absolute_difference_as_percent_of_the_mean_size": 8.4, "mean_absolute_difference_in_changes_between_members_as_percent_of_their_mean_size": 23.3}, "RPBE against r²SCAN+rVV10": {"on_each_member's_sign": {"agree": 2, "disagree": 0}, "on_each_pair's_order": {"agree": 1, "disagree": 0}, "mean_difference": -0.175, "mean_absolute_difference_as_percent_of_the_mean_size": 7.2, "mean_absolute_difference_in_changes_between_members_as_percent_of_their_mean_size": 16.7}}}, {"quantity": "the largest rise on the whole way from the reactants to the products, any desorption included, in eV", "methods_and_checks": ["Plane-wave PAW DFT on slabs in the DFT code, with no zero-point terms. A learned potential proposed the structures, r²SCAN+rVV10 converged them, and any other method is a single point on those. This sort of step missed our check against measurements. Against 6 measured barriers to the desorption of H₂ from Si, Ge and diamond, and of HCl and HBr from Ge, with zero-point terms added and the lowest of our mechanisms for each, r²SCAN+rVV10 was off by 0.33 eV on average (15% of their mean size), and too high in 4. On the same structures the error was 0.34 eV (15%) in HSE06-D3(BJ), 0.43 eV (19%) in rev-vdW-DF2, 0.49 eV (21%) in RPBE. Of 8 differences over 0.3 eV between those cases, r²SCAN+rVV10 had the right sign in 8, and was off by 0.63 eV (39%) on average. Most of the references rest on desorption peaks with an assumed prefactor, and are uncertain by about 15%. The largest misses, on diamond, are each for one mechanism. RPBE has no dispersion term, so can put a state that dispersion binds, as it does a large adsorbed molecule, far too high. The methods' agreement is therefore also counted without it."], "members": [{"member": "at neighbouring atoms of two dimers in one row (Si–H and Si–H)", "note": "Its own record lists a doubt. In one of its states a bare dimer is flat, and the methods disagree on what that costs. The program warned of one of its states in rev-vdW-DF2.", "r²SCAN+rVV10": 2.28, "HSE06-D3(BJ)": 2.25, "rev-vdW-DF2": 2.04, "RPBE": 2.08}, {"member": "at the two atoms of one dimer (Si–H and Si–H)", "r²SCAN+rVV10": 2.58, "HSE06-D3(BJ)": 2.54, "rev-vdW-DF2": 2.41, "RPBE": 2.43}], "agreement": {"margin": 0.03, "all methods but RPBE": {"on_each_member's_sign": {"agree": 2, "disagree": 0}, "on_each_pair's_order": {"agree": 1, "disagree": 0}}, "all methods": {"on_each_member's_sign": {"agree": 2, "disagree": 0}, "on_each_pair's_order": {"agree": 1, "disagree": 0}}, "HSE06-D3(BJ) against r²SCAN+rVV10": {"on_each_member's_sign": {"agree": 2, "disagree": 0}, "on_each_pair's_order": {"agree": 1, "disagree": 0}, "mean_difference": -0.035, "mean_absolute_difference_as_percent_of_the_mean_size": 1.4, "mean_absolute_difference_in_changes_between_members_as_percent_of_their_mean_size": 3.3}, "rev-vdW-DF2 against r²SCAN+rVV10": {"on_each_member's_sign": {"agree": 2, "disagree": 0}, "on_each_pair's_order": {"agree": 1, "disagree": 0}, "mean_difference": -0.205, "mean_absolute_difference_as_percent_of_the_mean_size": 8.4, "mean_absolute_difference_in_changes_between_members_as_percent_of_their_mean_size": 23.3}, "RPBE against r²SCAN+rVV10": {"on_each_member's_sign": {"agree": 2, "disagree": 0}, "on_each_pair's_order": {"agree": 1, "disagree": 0}, "mean_difference": -0.175, "mean_absolute_difference_as_percent_of_the_mean_size": 7.2, "mean_absolute_difference_in_changes_between_members_as_percent_of_their_mean_size": 16.7}}}, {"quantity": "the reaction energy, in eV", "methods_and_checks": ["Plane-wave PAW DFT on slabs in the DFT code, with no zero-point terms. A learned potential proposed the structures, r²SCAN+rVV10 converged them, and any other method is a single point on those. This sort of step missed our check against measurements. Against 6 measured barriers to the desorption of H₂ from Si, Ge and diamond, and of HCl and HBr from Ge, with zero-point terms added and the lowest of our mechanisms for each, r²SCAN+rVV10 was off by 0.33 eV on average (15% of their mean size), and too high in 4. On the same structures the error was 0.34 eV (15%) in HSE06-D3(BJ), 0.43 eV (19%) in rev-vdW-DF2, 0.49 eV (21%) in RPBE. Of 8 differences over 0.3 eV between those cases, r²SCAN+rVV10 had the right sign in 8, and was off by 0.63 eV (39%) on average. Most of the references rest on desorption peaks with an assumed prefactor, and are uncertain by about 15%. The largest misses, on diamond, are each for one mechanism. RPBE has no dispersion term, so can put a state that dispersion binds, as it does a large adsorbed molecule, far too high. The methods' agreement is therefore also counted without it."], "members": [{"member": "at neighbouring atoms of two dimers in one row (Si–H and Si–H)", "note": "Its own record lists a doubt. In one of its states a bare dimer is flat, and the methods disagree on what that costs.", "r²SCAN+rVV10": 2.03, "HSE06-D3(BJ)": 1.95, "rev-vdW-DF2": 1.6, "RPBE": 1.47}, {"member": "at the two atoms of one dimer (Si–H and Si–H)", "r²SCAN+rVV10": 2.14, "HSE06-D3(BJ)": 2.1, "rev-vdW-DF2": 1.87, "RPBE": 1.74}], "agreement": {"margin": 0.03, "all methods but RPBE": {"on_each_member's_sign": {"agree": 2, "disagree": 0}, "on_each_pair's_order": {"agree": 1, "disagree": 0}}, "all methods": {"on_each_member's_sign": {"agree": 2, "disagree": 0}, "on_each_pair's_order": {"agree": 1, "disagree": 0}}, "HSE06-D3(BJ) against r²SCAN+rVV10": {"on_each_member's_sign": {"agree": 2, "disagree": 0}, "on_each_pair's_order": {"agree": 1, "disagree": 0}, "mean_difference": -0.06, "mean_absolute_difference_as_percent_of_the_mean_size": 2.9, "mean_absolute_difference_in_changes_between_members_as_percent_of_their_mean_size": 36.4}, "rev-vdW-DF2 against r²SCAN+rVV10": {"on_each_member's_sign": {"agree": 2, "disagree": 0}, "on_each_pair's_order": {"agree": 1, "disagree": 0}, "mean_difference": -0.35, "mean_absolute_difference_as_percent_of_the_mean_size": 16.8, "mean_absolute_difference_in_changes_between_members_as_percent_of_their_mean_size": 145.5}, "RPBE against r²SCAN+rVV10": {"on_each_member's_sign": {"agree": 2, "disagree": 0}, "on_each_pair's_order": {"agree": 1, "disagree": 0}, "mean_difference": -0.48, "mean_absolute_difference_as_percent_of_the_mean_size": 23.0, "mean_absolute_difference_in_changes_between_members_as_percent_of_their_mean_size": 145.5}}}]}